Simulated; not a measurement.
{"formula": "MgIn2GeN4", "space_group": "I-42m", "property": "core-level binding energy in X-ray photoemission", "of": {"line": "N 1s"}, "method": {"name": "HSE06 without the valence electrons' spin–orbit coupling, with a core electron taken out of one atom in a supercell of 64 atoms, and the valence electrons relaxed (ΔSCF)", "program": "dft", "known_error": "In our tests without moments, this calculation in HSE06 missed 25 measured lines of B to Ti by 0.45 eV on average, mostly on the low side."}, "notes": ["The hole leaves the supercell charged. The DFT code adds 0.36 eV for its periodic images, with the electrons' permittivity of 6.0 to 6.2 that it gives in r²SCAN.", "Counted from the valence band's top, an energy tells as much of that top as of the atom's charge, and a spectrum that is counted from the Fermi level would lie higher.", "The energies are the calculation's own, with no measured line to set their scale. In the supercell, the DFT code's search for a lower state of the electrons was off. Satellites, vibrations and surfaces are left out.", "The remaining notes are on the crystal's structure and ground state.", "The gap in r²SCAN is typically 20 to 30% too narrow, by our tests."], "structure": {"cell": {"a": 4.838, "c": 9.295}, "sites": [["Mg", "2a", 0, 0, 0], ["In", "4d", 0, 0.5, 0.25], ["Ge", "2b", 0, 0, 0.5], ["N", "8i", 0.2295, 0.2295, 0.3891]], "relaxed_in": "r²SCAN", "starting_structure": "a calculated one from the Alexandria database"}, "values": {"binding_energy_from_the_valence_band_top_eV": 394.24, "counted_from": "the valence band's top"}, "ground_state": {"method": "r²SCAN", "program": "dft", "energy_above_hull_meV_per_atom": 40, "magnetic_order": "none"}, "notes_on_the_results": {"notes": ["The same calculation in plain r²SCAN gives 395.20 eV. Part of that difference is the core's own, and alike in all of the element's crystals."]}, "run_times": {"this_property": ["HSE06 single point (8 atoms, 128 k-points): 12 s on 16 vCPUs (AMD EPYC).", "r²SCAN DFPT permittivity and Born charges with their ground state (8 atoms, 200 k-points, 8×8×8 k-mesh for the density and further k-points of its own for the field's response): 25 s on 16 vCPUs (AMD EPYC).", "pydefect, image-charge correction: 1 s on 4 vCPUs (Intel Xeon).", "HSE06 ΔSCF core-level binding energy from a ground state and a spin-polarised core-hole run (64 atoms, 16 k-points): 33 min on 32 vCPUs (AMD EPYC).", "r²SCAN single point (8 atoms, 128 k-points): 6 s on 4 vCPUs (Intel Xeon).", "r²SCAN ΔSCF core-level binding energy from a ground state and a spin-polarised core-hole run (64 atoms, 16 k-points): 1.8 min on 16 vCPUs (AMD EPYC).", "Together these used 18 vCPU-hours."]}}